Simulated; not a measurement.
{"formula": "RhPO4", "space_group": "Imma", "property": "Seebeck coefficient against doping and temperature", "of": {"carriers": "holes"}, "method": {"name": "Boltzmann equation at a constant relaxation time, on HSE06's bands with spin–orbit coupling, as our own script fitted them to its levels and r²SCAN's", "program": "The DFT code and BoltzTraP2 26.3.1", "known_error": "In our only tests with gaps over 1 eV in r²SCAN, on three oxides and TiCoSb, whose gaps reach 2.2 eV, it fell short of all 14 measured coefficients, typically by a third. Our checks add no k-points between the lines that a note describes, so a value can occasionally be off by several times what they show, above all where many bands cross near an edge, as in a supercell."}, "notes": ["Each mass is that of one parabolic band with as many holes and the same conductivity or Seebeck coefficient.", "The values without an axis are for grains of all orientations side by side.", "While one sign of carrier conducts, the coefficient depends on how the relaxation time changes with energy, and not on its length. The second set of values has scattering in proportion to the density of states, which in doped crystals missed measurements by more, nearly always falling short, and sometimes had the wrong sign.", "Doping only moves the Fermi level in the static crystal's bands, which is crude at 10²¹ per cm³. Phonon drag and polarons are left out, and whether the crystal can be so doped or so heated isn't calculated.", "The remaining notes are on the crystal's structure and ground state.", "In our tests on compounds of Rh, Ir, Pd, Pt or Au with oxygen or a halogen, the gap in r²SCAN was typically 30 to 50% narrower than HSE06's, which may itself be too wide."], "caution": "Some of these results are doubtful; see the notes after them.", "values": {"net_doping_per_cm3": [1e+18, 1e+19, 1e+20, 1e+21], "seebeck_coefficient_microvolt_per_K": {"300 K": [683, 485, 288, 104], "600 K": [754, 556, 358, 165], "900 K": [799, 600, 402, 208]}, "seebeck_coefficient_with_scattering_by_density_of_states_microvolt_per_K": {"300 K": [638, 440, 245, 68], "600 K": [715, 517, 319, 127], "900 K": [765, 567, 369, 176]}, "seebeck_coefficient_by_axis_microvolt_per_K": {"a": {"300 K": [674, 476, 281, 105], "600 K": [752, 553, 356, 164], "900 K": [797, 599, 401, 206]}, "b": {"300 K": [681, 483, 286, 96], "600 K": [743, 544, 346, 150], "900 K": [780, 582, 384, 186]}, "c": {"300 K": [690, 492, 295, 110], "600 K": [767, 568, 371, 180], "900 K": [815, 616, 418, 225]}}, "conductivity_over_relaxation_time_1e18_per_ohm_m_s": {"300 K": [0.0067, 0.067, 0.66, 5.4], "600 K": [0.0045, 0.045, 0.44, 3.8], "900 K": [0.0033, 0.033, 0.33, 2.9]}, "conductivity_over_relaxation_time_by_axis_1e18_per_ohm_m_s": {"a": {"300 K": [0.0049, 0.048, 0.47, 3.7], "600 K": [0.0031, 0.031, 0.31, 2.6], "900 K": [0.0023, 0.023, 0.22, 2.0]}, "b": {"300 K": [0.0078, 0.078, 0.77, 6.1], "600 K": [0.005, 0.05, 0.49, 4.1], "900 K": [0.0034, 0.034, 0.34, 2.9]}, "c": {"300 K": [0.0074, 0.074, 0.73, 6.2], "600 K": [0.0053, 0.053, 0.53, 4.7], "900 K": [0.0042, 0.042, 0.42, 3.8]}}, "fermi_level_below_the_valence_band_top_eV": {"300 K": [-0.15, -0.09, -0.03, 0.06], "600 K": [-0.35, -0.23, -0.11, 0.02], "900 K": [-0.58, -0.4, -0.22, -0.03]}, "conductivity_mass_in_electron_masses": {"300 K": [4.2, 4.2, 4.3, 5.3], "600 K": [6.3, 6.3, 6.4, 7.4], "900 K": [8.6, 8.6, 8.7, 9.6]}, "seebeck_mass_in_electron_masses": {"300 K": [4.3, 4.3, 4.3, 3.8], "600 K": [3.8, 3.8, 3.8, 3.5], "900 K": [3.5, 3.5, 3.5, 3.4]}, "highest_power_factor_over_relaxation_time_1e10_W_per_m_K2_s": {"300 K": 7.4, "600 K": 11, "900 K": 13}, "doping_at_that_power_factor_per_cm3": {"300 K": 4e+20, "600 K": 8e+20, "900 K": 1e+21}, "seebeck_coefficient_at_that_power_factor_microvolt_per_K": {"300 K": 174, "600 K": 187, "900 K": 208}, "gap_of_these_bands_eV": 3.14}, "structure": {"cell": {"a": 10.419, "b": 13.165, "c": 6.413}, "sites": [["Rh", "4a", 0, 0, 0], ["Rh", "8g", 0.25, 0.1314, 0.25], ["P", "4e", 0, 0.25, 0.0808], ["P", "8g", 0.25, 0.5758, 0.25], ["O", "8h", 0, 0.1535, 0.9522], ["O", "8i", 0.1223, 0.25, 0.2267], ["O", "16j", 0.1373, 0.0069, 0.2223], ["O", "16j", 0.2243, 0.1386, 0.5604]], "relaxed_in": "r²SCAN", "starting_structure": "a calculated one from the Materials Project"}, "ground_state": {"method": "r²SCAN", "program": "dft", "energy_above_hull_meV_per_atom": 0, "magnetic_order": "none"}, "notes_on_the_results": {"notes": ["The bands are r²SCAN's, corrected by a fit to HSE06's own levels at 36 k-points. Near the edges the fit misses a point that is left out of it by about 4 meV, on average.", "The bands have a gap of 3.14 eV, against a gap of 1.51 eV in r²SCAN with spin–orbit coupling.", "Within 0.3 eV of their top, the valence bands have maxima at a point near k = (0.39, 0, 0) (2 valleys), at the zone-boundary point k = (0, 1, 0) (one valley, 0.17 eV lower) and at a point near k = (0, 0.61, 0) (2 valleys, 0.20 eV lower). Here k is in the reciprocal axes of the conventional cell. Valleys with a barrier of under 15 meV between them count as one. Where two bands cross, the interpolation can make the crossing look like a valley.", "The sums count the calculated bands' states within 1.2 eV of the band edges, with BoltzTraP2's limit on the Fermi function's argument (fd._FD_XMAX) set to 60. For the second set, our script finds the mean squared velocity at each energy in bins of 0.005 meV, on up to eight randomly shifted k-meshes.", "BoltzTraP2 interpolated the bands from 817 k-points that symmetry leaves distinct, and misses further points near the edges by about 1 meV. The crystal's lattice planes lie up to 8.2 Å apart, so each k-point near a band edge was put on a line of 16 across the zone, at right angles to those planes. As a check, the sums were repeated with lines of half as many, with other random shifts. That changes the given tables of Seebeck coefficients and conductivities by 1% or less, with a coefficient's size taken as at least 86 μV/K and at most 500.", "The highest power factor is sought among the dopings of 10¹⁷ to 10²¹ per cm³ that give the coefficient the carriers' own sign, and leave the Fermi level within 0.5 eV of the gap. At 900 K it is still rising at one of those limits."]}, "run_times": {"this_property": ["r²SCAN+SOC single point with band energies, 9 runs (36 atoms, 24 k-points): from 14 s (bands at 4 k-points) to 68 s (bands at 54 k-points) on 16 vCPUs, summing to 6.7 min.", "Gaussian-process model of a hybrid's correction to the bands, 3 runs: 2 to 3 s each on 4 vCPUs (Intel Xeon), summing to 7 s.", "HSE06+SOC single point with band energies, 5 runs (36 atoms, 16 k-points, bands at 6 k-points, light settings): 3.5 to 4.0 min each on 16 vCPUs (AMD EPYC), summing to 19 min.", "r²SCAN+SOC single point with band energies, 11 runs (36 atoms, 24 k-points): from 57 s (bands at 52 k-points) to 13 min (bands at 53 k-points) on 16 vCPUs (Intel Xeon), summing to 36 min.", "BoltzTraP2, band interpolation and Boltzmann transport, 2 runs (36 atoms, 26 bands): 28 s (718 irreducible k-points) and 40 s (817 irreducible k-points) on 4 vCPUs (AMD EPYC).", "BoltzTraP2, band interpolation and search for valleys (36 atoms, 26 bands, 242 irreducible k-points): 4 s on 4 vCPUs (AMD EPYC).", "Together these used 16 vCPU-hours."]}}